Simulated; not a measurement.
{"formula": "HfZr2Ni2Pd2As4", "space_group": "Pm", "property": "electric field gradients and quadrupole couplings", "method": {"name": "r²SCAN", "program": "our DFT code", "known_error": "In our tests on 74 crystals, 83 quadrupole couplings of various elements lay typically 10% from the measured ones, and within 25% four times in five, though small ones can be far off."}, "notes": ["The gradients are for atoms at rest. Vzz is the tensor's principal value of largest size. A coupling is the size of eQVzz/h, for the isotope's tabulated quadrupole moment Q (Stone, IAEA, INDC(NDS)-0833, 2021). A site's number counts its element's sites in the structure's order.", "Spin–orbit coupling is left out, which can move the gradients at and beside Hf. In our tests it moved some heavy elements' by next to nothing, and Bi's in Bi₂Se₃ by over half."], "caution": "Some of these results are doubtful; see the notes after them.", "structure": {"cell": {"a": 6.55, "b": 3.848, "c": 7.519, "beta": 91.09}, "sites": [["Hf", "1a", 0, 0, 0], ["Zr", "1b", 0.0624, 0.5, 0.3763], ["Zr", "1b", 0.5583, 0.5, 0.5008], ["Ni", "1a", 0.3743, 0, 0.247], ["Ni", "1a", 0.8999, 0, 0.6312], ["Pd", "1b", 0.1643, 0.5, 0.7561], ["Pd", "1b", 0.6821, 0.5, 0.1149], ["As", "1a", 0.2806, 0, 0.5615], ["As", "1a", 0.7703, 0, 0.3227], ["As", "1b", 0.2915, 0.5, 0.0751], ["As", "1b", 0.7718, 0.5, 0.7967]], "relaxed_in": "r²SCAN", "starting_structure": "a calculated one from the Open Quantum Materials Database"}, "values": {"sites": {"Hf": {"Vzz_1e21_V_per_m2": 12.2, "asymmetry": 0.81, "isotope": "177Hf", "quadrupole_coupling_size_MHz": 992, "highest_NQR_line_MHz": 198}, "Zr1": {"Vzz_1e21_V_per_m2": -2.1, "asymmetry": 0.37, "isotope": "91Zr", "quadrupole_coupling_size_MHz": 8.93, "highest_NQR_line_MHz": 2.61}, "Zr2": {"Vzz_1e21_V_per_m2": -1.89, "asymmetry": 0.49, "isotope": "91Zr", "quadrupole_coupling_size_MHz": 8.04, "highest_NQR_line_MHz": 2.31}, "Ni1": {"Vzz_1e21_V_per_m2": 1.79, "asymmetry": 0.22, "isotope": "61Ni", "quadrupole_coupling_size_MHz": 7.01, "highest_NQR_line_MHz": 3.53}, "Ni2": {"Vzz_1e21_V_per_m2": 4.11, "asymmetry": 0.32, "isotope": "61Ni", "quadrupole_coupling_size_MHz": 16.1, "highest_NQR_line_MHz": 8.19}, "Pd1": {"Vzz_1e21_V_per_m2": null}, "Pd2": {"Vzz_1e21_V_per_m2": null}, "As1": {"Vzz_1e21_V_per_m2": 12.3, "asymmetry": 0.23, "Vzz_axis": "towards a neighbouring Ni", "isotope": "75As", "quadrupole_coupling_size_MHz": 92.8, "highest_NQR_line_MHz": 46.8}, "As2": {"Vzz_1e21_V_per_m2": 8.01, "asymmetry": 0.04, "Vzz_axis": "towards a neighbouring Ni", "isotope": "75As", "quadrupole_coupling_size_MHz": 60.2, "highest_NQR_line_MHz": 30.1}, "As3": {"Vzz_1e21_V_per_m2": 2.89, "asymmetry": 0.55, "Vzz_axis": "at 65° to its shortest bond (to Ni)", "isotope": "75As", "quadrupole_coupling_size_MHz": 21.7, "highest_NQR_line_MHz": 11.4}, "As4": {"Vzz_1e21_V_per_m2": -12.8, "asymmetry": 0.96, "Vzz_axis": "towards a neighbouring Zr", "isotope": "75As", "quadrupole_coupling_size_MHz": 95.9, "highest_NQR_line_MHz": 54.8}}}, "ground_state": {"method": "r²SCAN", "program": "our DFT code", "energy_above_hull_meV_per_atom": 36, "magnetic_order": "none"}, "notes_on_the_results": {"notes": ["In 10²¹ V/m², Vzz comes out as −4.08 (asymmetry 0.33) at Pd1 and −4.91 (asymmetry 0.65) at Pd2. That isn't given as a value, since it's what is left of large parts that cancel, on which our codes have disagreed.", "By Löwdin's projections, As1's p orbital along the axis of Vzz holds 1.22 electrons, and the two across it 1.32 each on average; As2's p orbital along the axis of Vzz holds 1.28 electrons, and the two across it 1.31 each on average; As4's p orbital along the axis of Vzz holds 1.34 electrons, and the two across it 1.23 each on average. These counts move charge from anions to cations, so they compare only between sites with like neighbours, and to about 0.03 electron. In our tests an imbalance of under 0.2 electron followed the gradient poorly.", "The gradient at Ni1 and Ni2 is less sure than the known error says. In our repeats of gradients over 0.3 × 10²¹ V/m² that passed our other checks, our DFT code's and VASP's sizes differed by over a quarter at 17 of 48 sites of Ni and 12 of 44 of Ir, against 4% of all others.", "At Hf, Zr1, Zr2, Ni1 and Ni2, a coarser mesh of k-points may change the gradient by up to a quarter, or by 0.04 × 10²¹ V/m² where it is small.", "Where the asymmetry is near 1, Vzz's sign and axis say little."]}, "run_times": {"this_property": ["Our DFT code, r²SCAN single point with electric field gradients, 2 runs (11 atoms): 61 s (480 k-points) and 72 s (1,008 k-points) on 16 vCPUs (Intel Xeon).", "Our DFT code, r²SCAN single point (11 atoms, 480 k-points): 37 s on 16 vCPUs (Intel Xeon).", "Together these used 45 vCPU-minutes."]}}